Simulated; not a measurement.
{"formula": "Bi2Ti2O7", "space_group": "Fd-3m", "property": "electronic permittivity and Born charges", "method": {"name": "HSE06 perturbation theory, with the ions held, on the structure from r²SCAN", "program": "dft", "known_error": "In our tests of HSE06 on 19 crystals without moments, the electronic permittivity was typically 2% from the measured one, and at worst 35% too low."}, "notes": ["The indices and the reflectance, at normal incidence, hold well below the gap and above the vibrations, and the polarisability is by Clausius and Mossotti's relation.", "Tensors have x along a and y in the plane of a and b, and a Born tensor is that of the atom at its site's listed position, with a row for each direction of the field. An element's sites are numbered in the structure's order.", "The values leave out spin–orbit coupling.", "The remaining notes are on the crystal's structure and ground state.", "With spin–orbit coupling a gap in r²SCAN is usually too narrow, so it needn't be nearer the real one than the gap without."], "caution": "Some of these results are doubtful; see the notes after them.", "structure": {"origin_choice": 2, "cell": {"a": 10.322}, "sites": [["Bi", "16c", 0, 0, 0], ["Ti", "16d", 0.5, 0.5, 0.5], ["O", "8a", 0.125, 0.125, 0.125], ["O", "48f", 0.4264, 0.125, 0.125]], "relaxed_in": "r²SCAN", "starting_structure": "a calculated one from the Materials Project"}, "values": {"electronic_permittivity": 6.64, "refractive_index": 2.58, "principal_refractive_indices": [2.577, 2.577, 2.577], "birefringence": 0.0, "reflectance_below_the_gap": 0.194, "electronic_polarisability_Å3_per_formula_unit": 21.4, "electronic_permittivity_tensor": [[6.64, 0, 0], [0, 6.64, 0], [0, 0, 6.64]], "born_charges_e": [{"site": "Bi", "mean": 5.11, "tensor": [[5.11, 0.31, 0.31], [0.31, 5.11, 0.31], [0.31, 0.31, 5.11]]}, {"site": "Ti", "mean": 6.76, "tensor": [[6.76, -0.6, -0.6], [-0.6, 6.76, -0.6], [-0.6, -0.6, 6.76]]}, {"site": "O1", "mean": -3.23}, {"site": "O2", "mean": -3.42, "tensor": [[-3.06, 0, 0], [0, -3.59, -1.2], [0, -1.2, -3.59]]}]}, "ground_state": {"method": "r²SCAN", "program": "dft", "energy_above_hull_meV_per_atom": 56, "magnetic_order": "none"}, "notes_on_the_results": {"notes": ["The structure's stability wasn't tested in HSE06. In r²SCAN a vibration at Γ is imaginary, at 131i cm⁻¹.", "The remaining notes are on the crystal's structure and ground state.", "Another structure of this formula, one from the Materials Project in space group Pna2_1, lies 38 meV per atom below the crystal.", "Without spin–orbit coupling, a wide gap in r²SCAN of an oxide of Bi is typically within about 10% of the measured edge of absorption."]}, "run_times": {"this_property": ["HSE06 single point (22 atoms, 2×2×2 k-mesh): 11 s on 16 vCPUs (AMD EPYC).", "HSE06 DFPT permittivity and Born charges with their ground state (22 atoms, 2×2×2 k-mesh, 6×6×6 k-mesh for the field's response in a reduced basis, 2×2×2 k-mesh for the exact exchange in that response): 13 min on 16 vCPUs (AMD EPYC).", "Together these used 3.6 vCPU-hours."]}}